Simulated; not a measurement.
{"formula": "KNd(SO4)2·H2O", "space_group": "P2_1/c", "property": "point defect", "of": {"defect": "Nd on K's site"}, "method": {"name": "r²SCAN supercell at one k-point, searched from several starting structures in PBEsol, corrected for its size, and set against HSE06's band edges, with the 4f electrons of Nd held in the core, as many as Nd³⁺ has", "program": "VASP 6.6.1, with our DFT code for the band edges and the permittivity, and pydefect 0.10.1 for the correction", "known_error": "This sort of defect wasn't checked systematically, but donors' levels deeper than 0.1 eV were 0.4 eV from measured ones on average, and anion vacancies' 0.6 eV; any level at which the 4f shell of Nd gains or loses an electron is missing, and so is any charge that needs one; formation energies were 0.5 eV off for Schottky and Frenkel pairs, nearly all in halides, and a like calculation of neutral oxygen vacancies was 0.8 eV off."}, "notes": ["Charges from +2 to −4 were calculated, in a supercell of 120 atoms whose images lie 10.5 Å apart. There, at one mean-value k-point, away from Γ, VASP relaxed 30 defect structures with PBEsol, and then, with r²SCAN, the best at each charge that the defect held. A relaxation stops, often at its first step in the second functional, once it is predicted to gain under 4 meV more in the first or 8 meV in the second, and that gain is counted. One that runs out of steps may have up to 50 meV left. The size correction (after Kumagai and Oba) uses a static permittivity of 6.6 to 8.0 by axis.", "Only the nearest neighbours are listed, so longer bonds may be left out.", "The remaining notes are on the crystal's structure and ground state.", "Nd is calculated as trivalent, with its 4f electrons held in the core, so their moment and levels are left out. Its PAW file is pslibrary's, regenerated with an added f projector that was set by agreement with VASP.", "The gap in r²SCAN is usually too narrow, but the 4f levels that are left out, above all Pr's and Tb's, can really lie inside a wide gap, and make the real one narrower still."], "caution": "Some of these results are doubtful; see the notes after them.", "structure": {"cell": {"a": 10.061, "b": 8.497, "c": 10.285, "beta": 118.18}, "sites": [["K", "4e", 0.2149, 0.1845, 0.1907], ["Nd", "4e", 0.2653, 0.6602, 0.0363], ["H", "4e", 0.2734, 0.5147, 0.4254], ["H", "4e", 0.4015, 0.4937, 0.5868], ["S", "4e", 0.0467, 0.6313, 0.1771], ["S", "4e", 0.4822, 0.687, 0.8923], ["O", "4e", 0.0483, 0.746, 0.0688], ["O", "4e", 0.0668, 0.7112, 0.3122], ["O", "4e", 0.0994, 0.049, 0.3868], ["O", "4e", 0.1743, 0.5211, 0.2113], ["O", "4e", 0.3027, 0.5412, 0.5278], ["O", "4e", 0.3329, 0.6082, 0.8333], ["O", "4e", 0.4036, 0.0831, 0.6128], ["O", "4e", 0.4671, 0.6742, 0.2983], ["O", "4e", 0.4755, 0.2634, 0.9555]], "relaxed_in": "r²SCAN", "starting_structure": "a calculated one from the Materials Project"}, "values": {"stable_charges": null, "transition_levels": null, "formation_energy_with_fermi_level_at_valence_band_top_eV": null, "formation_energy_with_fermi_level_in_mid_gap_eV": null}, "ground_state": {"method": "r²SCAN", "program": "our DFT code", "energy_above_hull_meV_per_atom": 2, "magnetic_order_without_4f_moments": "none"}, "notes_on_the_results": {"notes": ["The band edges are HSE06's, by our DFT code, 7.5 eV apart. Aligned by the mean electrostatic potential, HSE06's valence-band top lies 0.83 eV below r²SCAN's, and its conduction-band bottom 0.33 eV above r²SCAN's, whose gap is 6.37 eV with the supercell's settings. The 4f electrons of Nd are held in the core, so any band edge, level or trapping that they would bring is left out. Unless it is said below, a deep level stays put while those edges move, so its depth changes by that edge's shift.", "The defect's levels aren't settled, since at a charge of +1, 0, −2 and −3 a run didn't finish or didn't settle, and at a charge of −4 the whole cell rearranged.", "The study goes on without counting those runs of the defect, so none of the numbers below is settled. That leaves no calculated state at a charge of −3 and −4, though one there may be stable. It may lie far lower, so any formation energy below may be far too high, and any charge beyond those that were calculated is a guess. The perfect crystal itself may gain by the distortion that one of the defect's states sets off. As the Fermi level rises through the gap, the defect's charge goes from +2 to 0, then −2. (+2/0) lies 4.06 eV above the valence-band top and 3.47 eV below the conduction-band bottom. It takes more than one electron at once (negative U), and there the charge +1 lies 0.49 eV higher with its electron self-trapped (and its self-interaction taken out). (0/−2) lies 5.97 eV above the valence-band top and 1.56 eV below the conduction-band bottom. It takes more than one electron at once (negative U), and there the charge −1 lies 0.60 eV higher.", "At a charge of +2, it has 9 O at 2.39 to 3.05 Å and 1 H at 2.87 Å, where K had 9 O at 2.78 to 3.15 Å and 1 H at 2.98 Å, and 2 O atoms have moved 0.6 to 0.8 Å off their sites. At a charge of 0, it has 9 O at 2.23 to 3.19 Å and 1 H at 2.91 Å, where K had 9 O at 2.78 to 3.15 Å and 1 H at 2.98 Å, and lies 0.4 Å off the site, and 2 O atoms have moved 1.1 to 1.4 Å off their sites. At a charge of −2, it has 7 O at 2.09 to 3.04 Å, where K had 9 O at 2.78 to 3.15 Å and 1 H at 2.98 Å (of which 1 H is now 3.46 Å away and 2 O are now 3.36 to 3.80 Å away), and lies 0.4 Å off the site, and 3 O atoms have moved 1.0 to 1.3 Å off their sites.", "Formation energy, not settled: 2.87 eV with the Fermi level in mid-gap (−4.66 eV at the valence-band top and 0.35 eV at the conduction-band bottom), under the conditions of growth that favour the defect most, with chemical potentials, counted from the elements at 0 K, of −7.22 eV for Nd and −2.90 eV for K, in equilibrium with H₂ gas at 1000 K and 1 bar, solid H₂O from the Materials Project, solid KNd(SO₄)₂ from the Materials Project and solid Nd(SO₄)(OH) from the Materials Project. Under the conditions that favour it least, it costs 1.59 eV more. Where the energy is below zero, the defect would form until it had moved the Fermi level. These energies put the crystal 2 meV per atom above its competing phases of other formulas, which is within the functional's error, so it is taken as level with them, which narrows the chemical potentials' range or fixes them.", "At a charge of +1 the defect can capture a hole from the valence-band top, which frees 4.55 eV. Its luminescence isn't settled, since its levels aren't, so these numbers are only for information. The atoms then move, by 6.3 amu^½ Å in mass-weighted distance, and give 1.28 eV to phonons, so the emission peaks at 3.27 eV. Of that relaxation, 0.48 eV is the correction for the cell's size, mostly for the ions' polarisation beyond it. The motion and its forces are only those within the cell. By the forces that set off that motion, the phonons' mean energy is 66 meV, and so the Huang–Rhys factor is 19. That makes the band 0.68 eV wide at half its height in the cold, and 0.74 eV at 300 K. The two states' parabolas cross 2.1 eV up, which is the classical barrier to capture without light. Any error in HSE06's gap passes into these energies. This capture is at the level (+2/+1), 4.55 eV above the valence-band top and 2.98 eV below the conduction-band bottom. That isn't among the levels above, since the state at a charge of +1 misses being stable by 0.49 eV where it comes nearest. In that state the electron traps itself. 92% of its orbital is on one Nd. The Nd's 9 bonds to O, of 2.39 to 3.05 Å, change by between −0.19 and +0.53 Å. The Nd moves 0.23 Å relative to those neighbours.", "At a charge of +1, 0, −2, −3 and −4 at least one starting structure didn't settle, or rearranged the whole cell, and is left out.", "These further numbers aren't settled. A state at a charge of −4 isn't counted, since the whole cell rearranged. If it is counted, then by r²SCAN's own states, at +2, 0, −1, −2 and −4, without the trapped one, the uncounted state at a charge of −4 misses being stable by 0.80 eV."]}, "run_times": {"this_property": ["Our DFT code, r²SCAN single point (60 atoms, 16 k-points): 17 s on 16 vCPUs (Intel Xeon).", "Our DFT code, HSE06 single point (60 atoms, 8 k-points): 2.2 min on 32 vCPUs (AMD EPYC).", "Our DFT code, r²SCAN single point with band energies (60 atoms, 36 k-points, bands at 4 k-points): 14 s on 16 vCPUs (AMD EPYC).", "Our DFT code, r²SCAN DFPT Γ-point phonons, permittivity and Born charges with their ground state (60 atoms, 16 k-points): 63 min on 16 vCPUs (AMD EPYC).", "pydefect, finite-size charge corrections, 23 runs: 2 to 7 s each on 4 vCPUs, summing to 62 s.", "Its runs, timed or not, include those on the perfect crystal, and any on an element, but not those behind its hull of competing phases."]}}